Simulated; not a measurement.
{"formula": "Sc6Ni2Pd", "space_group": "Immm", "property": "Bader charges", "method": {"name": "r²SCAN, with Bader's analysis of the density", "program": "our DFT code", "known_error": "In our tests on over 100 crystals, our DFT code's and VASP's mean charges of an element differed by 0.01 e in the median, and by about 0.3 e at most, in perchlorates, where our DFT code's match a calculation with all the electrons."}, "notes": ["Sites are numbered by element in the order of the structure's list, and are given only where an element's atoms differ by 0.05 e or more.", "A Bader charge is not an oxidation state: in a salt it's usually smaller, and in an alloy it also counts how the atoms share the space.", "Our own script averages the atoms' charges, and gives any maximum of the density on a bond between two like atoms of a non-metal or metalloid to those atoms.", "Electrons between the atoms, as in an electride, count as an atom's unless the density has a maximum there."], "structure": {"cell": {"a": 8.763, "b": 8.943, "c": 8.836}, "sites": [["Sc", "8l", 0, 0.2019, 0.1733], ["Sc", "8m", 0.3025, 0, 0.2473], ["Sc", "8n", 0.3186, 0.2712, 0], ["Ni", "4e", 0.1482, 0, 0], ["Ni", "4i", 0, 0, 0.3745], ["Pd", "2b", 0, 0.5, 0.5], ["Pd", "2d", 0.5, 0, 0.5]], "relaxed_in": "r²SCAN", "starting_structure": "a calculated one from the Alexandria database"}, "values": {"mean_charges_e": {"Sc": 1.13, "Ni": -2.0, "Pd": -2.77}, "charges_of_unlike_sites_e": {"Sc1": 1.26, "Sc2": 0.89, "Sc3": 1.24, "Ni1": -1.96, "Ni2": -2.05, "Pd1": -2.62, "Pd2": -2.93}, "mean_basin_volumes_Å3": {"Sc": 14.9, "Ni": 24.1, "Pd": 35.8}}, "ground_state": {"method": "r²SCAN", "program": "our DFT code", "energy_above_hull_meV_per_atom": 21, "magnetic_order": "none"}, "run_times": {"this_property": ["Our DFT code, r²SCAN single point with Bader charges (18 atoms, 256 k-points): 27 s on 16 vCPUs (AMD EPYC)."]}}